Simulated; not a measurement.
{"material": "amorphous Al₆₃Li₂₇B₁₀ oxide", "family": "silicate glasses and oxynitrides", "design": {"base": "Al", "second": "B", "second_percent": 10, "third": "Li", "third_percent": 27, "fourth": null, "fourth_percent": 0, "nitrogen": 0}, "nominal_atomic_percent": {"Al": 28.25, "B": 4.48, "Li": 12.11, "O": 55.16}, "method": "The learned potential PET-MAD-S 1.6 cooled 6 melts of about 100 atoms (starting temperature 3100 to 3800 K) at 85 to 100 K/ps, with its pressure corrected to DFT's, to 45% of their starting temperature, and then to 300 K in a few ps. r²SCAN+rVV10 then relaxed each glass's atoms and volume at 0 K. Springs kept the hot anions from pairing. So fast a quench leaves more disorder than a real glass has, and the composition may really crystallise or unmix. VASP then calculated the cells in r²SCAN+rVV10 at one k-point, without spin. A cell counts as relaxed if no force is over 0.15 eV/Å. A learned potential proposes how the ions follow a strain or a field, and directions in which it slides are pinned. That can leave one cell's modulus a fifth too high. The moduli are Voigt's averages, an upper bound. Neighbours are counted within 1.32 times the cation's usual distance to its three nearest anions, and their means are over the cations. The mean bond length averages each kind of bond's median. The formation energy is from the elements' crystals and molecules, whose runs had their own cutoff and k-meshes, with no correction. The electrons' responses are plain r²SCAN's. The spectrum is of independent electrons on a finer mesh, with the empty bands raised by HSE06's shift. Tauc's line is fitted where α is 30,000 to 200,000 per cm, and no gap is given where it ends well below the cells' lowest transitions. The index is at 633 nm, from ε∞ in a finite field, with that spectrum's dispersion.", "check_against_measurements": {"summary": "Against measurements on dense films and bulk glasses of oxides and oxynitrides, this method's mean error, and its root-mean-square error in a change, were: density 1% low and 5% (45 cases); Young's modulus 18% low and 21% (29 cases); index 1% high and 3% (34 cases); dielectric constant κ 3% low and 37% (76 cases); Tauc gap 13% low and 23% (31 cases, and 1 with no value). Over amorphous materials of all sorts, they were 1% high and 2% for 50 bond lengths, and 1% high and 13% for 53 coordination numbers. No formation energy or thermal conductivity was compared.", "properties": {"density": {"bar": "met", "least_change_taken_as_resolved": "12%"}, "Young's modulus": {"bar": "missed, with an error in a change of 21% (23% among films), against a bar of 11% and 64% for predicting no change", "least_change_taken_as_resolved": "26%"}, "refractive index": {"bar": "missed, with an error in a change of 4.1% among films, against a bar of 3.5% and 19% for predicting no change", "least_change_taken_as_resolved": "7%"}, "dielectric constant κ": {"bar": "missed, with an error in a change of 37% (45% among films), against a bar of 15% and 90% for predicting no change", "least_change_taken_as_resolved": "45%"}, "Tauc gap": {"bar": "missed, with an error in a change of 23%, against a bar of 9% and 39% for predicting no change", "least_change_taken_as_resolved": "26%"}, "mean bond length": {"bar": "missed, with an error in a change of 2.7% among films, against a bar of 2% and 22% for predicting no change", "least_change_taken_as_resolved": "4%"}, "mean coordination number": {"bar": "missed, with an error in a change of 13% (15% among films), against a bar of 10% and 69% for predicting no change", "least_change_taken_as_resolved": "17%"}}}, "density_g_per_cm3": {"mean": 2.732, "standard_error": 0.024, "cells": 6}, "youngs_modulus_gpa": {"mean": 118.384, "standard_error": 2.913, "cells": 5}, "refractive_index": {"mean": 1.621, "standard_error": 0.007, "cells": 4}, "static_dielectric_constant": {"mean": 7.749, "standard_error": 0.366, "cells": 4}, "tauc_gap_ev": {"mean": 5.695, "standard_error": 0.029, "cells": 4}, "mean_coordination": {"mean": 4.157, "standard_error": 0.034, "cells": 6}, "mean_bond_length_angstrom": {"mean": 1.818, "standard_error": 0.005, "cells": 6}, "formation_energy_ev_per_atom": {"mean": -2.985, "standard_error": 0.003, "cells": 6}, "reuss_lower_bound_on_youngs_modulus_gpa": 110.364, "neighbours": {"Al": {"O": {"number": 4.337, "median_distance_angstrom": 1.786}}, "B": {"O": {"number": 3.074, "median_distance_angstrom": 1.377}}, "Li": {"O": {"number": 4.139, "median_distance_angstrom": 2.02}}, "O": {"Al": {"number": 2.221, "median_distance_angstrom": 1.786}, "B": {"number": 0.252, "median_distance_angstrom": 1.377}, "Li": {"number": 0.903, "median_distance_angstrom": 2.02}}}, "spectrum": {"note": "Near and below the gap it includes the defect states that so fast a quench leaves.", "photon_energy_ev": [4.7, 5.2, 5.7, 6.2, 6.7, 7.2, 7.7, 8.2, 8.7], "epsilon_2": [0.0, 0.0, 0.011, 0.063, 0.189, 0.358, 0.54, 0.792, 1.025]}, "notes_on_the_results": {"remarks": ["Cell 2 gave no elastic constants. They came out unstable, which this method's noise can cause.", "HSE06's highest filled and lowest empty levels at Γ, which may be a defect's, lie 5.39, 5.55, 5.67, 5.88 eV apart in the cells. It puts the six levels on each side of the gap 1.14 eV further apart, on average, than r²SCAN does.", "Tauc's line is fitted to the cells' mean r²SCAN spectrum of independent electrons, raised by that much, where α is 30,000 to 200,000 cm⁻¹. α first reaches 10,000 cm⁻¹ at 6.10 eV and 100,000 cm⁻¹ at 7.55 eV.", "The cells' own indices are 1.622, 1.602, 1.626, 1.634, and those cells' mean density is 2.716 g/cm³."]}, "run_times": ["melt and quench on the learned potential PET-MAD-S 1.6 (with VASP's single points, to correct its pressure), 6 runs (98 to 103 atoms): 6,180 to 6,694 s each on 4 vCPUs (AMD EPYC).", "r²SCAN+rVV10 relaxation in VASP, 6 runs (98 to 103 atoms): 197 to 529 s each on 16 vCPUs (AMD EPYC, Intel Xeon).", "r²SCAN response to a field in VASP, 4 runs (98 to 103 atoms): 410 to 1,061 s each on 16 vCPUs (AMD EPYC, Intel Xeon).", "r²SCAN+rVV10 force constants in VASP, 4 runs (98 to 103 atoms): 444 to 762 s each on 16 vCPUs (AMD EPYC, Intel Xeon).", "r²SCAN+rVV10 elastic constants in VASP, 5 runs (98 to 103 atoms): 567 to 682 s each on 16 vCPUs (AMD EPYC).", "HSE06 levels in VASP, 4 runs (98 to 103 atoms): 50 to 125 s each on 16 vCPUs (AMD EPYC, Intel Xeon).", "r²SCAN optical spectrum in VASP, 4 runs (98 to 103 atoms): 362 to 496 s each on 16 vCPUs (AMD EPYC, Intel Xeon).", "r²SCAN+rVV10 elastic constants in VASP, with no result: 1,000 s on 16 vCPUs (AMD EPYC)."]}